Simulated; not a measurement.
{"formula": "Sn2P2Se6", "space_group": "P2_1/c", "property": "relaxed structure and ground state", "method": {"name": "PBE+D3", "program": "dft", "in_general": "The crystal is relaxed with density functional theory in a plane-wave PAW code, using PBE+D3, with spin. That is PBE, a GGA functional, with the D3(BJ) correction for dispersion forces. DFT starts from a learned potential's guess (PET-MAD or PET-OMat) where that lies near the starting structure, and from the starting structure too where the guess goes far. A few collinear magnetic orders are tried wherever a moment survives, and the relaxation keeps the starting symmetry unless such an order lowers it. All this is at 0 K, for perfectly ordered crystals, without zero-point energy, spin–orbit coupling or a Hubbard U."}, "notes": ["Its formula, as written here, counts as 2 formula units."], "values": {"volume_Å3_per_atom": 24.59, "density_g_per_cm3": 5.22, "formation_energy_eV_per_atom": -0.257, "band_gap_eV": 1.07, "least_direct_gap_eV": 1.25, "magnetic_order": "none"}, "structure": {"cell": {"a": 6.816, "b": 7.588, "c": 11.555, "beta": 124.62}, "sites": [["Sn", "4e", 0.2159, 0.1141, 0.2526], ["P", "4e", 0.1283, 0.6077, 0.0652], ["Se", "4e", 0.1099, 0.1878, 0.944], ["Se", "4e", 0.2864, 0.7032, 0.954], ["Se", "4e", 0.388, 0.0102, 0.7732]], "relaxed_in": "PBE+D3", "starting_structure": "a measured one from the Crystallography Open Database", "before_relaxation": {"space_group": "P2_1/c", "cell": {"a": 6.81, "b": 7.679, "c": 11.706, "beta": 124.47}, "sites": [["Sn", "4e", 0.2158, 0.1251, 0.254], ["P", "4e", 0.1249, 0.6062, 0.0649], ["Se", "4e", 0.1083, 0.1916, 0.944], ["Se", "4e", 0.2862, 0.6979, 0.9585], ["Se", "4e", 0.3787, 0.0075, 0.7693]]}}, "measured": ["Measured at an unlisted temperature: a = 6.810 Å, b = 7.679 Å, c = 11.706 Å and β = 124.47° (Soviet Physics, Crystallography 33, 761, 1988; COD 1540830). The relaxed volume is 2.5% smaller. In the measured cell, the relaxed fractional coordinates put every atom within 0.09 Å of its measured place."], "notes_on_the_results": {"notes": ["Relaxed Sn₂P₂Se₆ (its formula unit is taken as SnPSe₃): space group P2_1/c, 20 atoms in the primitive cell, 24.59 Å³ per atom, 5.22 g/cm³", "Neighbours: Sn has 8 Se at 3.03 to 3.26 Å. P has 3 Se (1 at 2.20, 1 at 2.21 and 1 at 2.22 Å) and 1 P at 2.24 Å. Se1 has 1 P at 2.20 Å and 3 Sn (1 at 3.08, 1 at 3.10 and 1 at 3.26 Å). Se2 has 1 P at 2.22 Å and 3 Sn (1 at 3.17, 1 at 3.19 and 1 at 3.22 Å). Se3 has 1 P at 2.21 Å and 2 Sn at 3.03 and 3.04 Å.", "DFT ends in this structure both from the starting structure and from a learned potential's guess.", "Formation energy: −0.257 eV per atom, from white Sn (space group I4_1/amd; PBE+D3 puts this form 49 meV per atom lower than grey Sn), black P (space group Cmce; measured enthalpies usually start from red P or else from white P, which lies higher) and trigonal Se (space group P3_121).", "Magnetism: no moments survive from a start with parallel spins.", "Band gap (PBE+D3): 1.07 eV, indirect, from a point near k = (0, 0.33, 0) to a point near k = (0.39, 0, −0.64). The least direct gap is 1.25 eV, at a point near k = (0.42, 0, −0.65). Here k is in the reciprocal axes of the conventional cell."]}, "run_times": {"this_calculation": ["PBE+D3 single point, 2 runs (20 atoms, 24 k-points, spin-polarised): 26 to 28 s each on 4 vCPUs (AMD EPYC).", "PBE+D3 relaxation, 2 runs (20 atoms): 10 s (90 k-points, 3 steps) and 25 s (24 k-points, 13 steps) on 16 vCPUs.", "PBE+D3 relaxation (20 atoms, 12 k-points, 8 steps): 23 s on 4 vCPUs (AMD EPYC).", "PBE+D3 single point with band energies, 2 runs (20 atoms, 24 k-points): 15 s (bands at 71 k-points) and 15 s (bands at 37 k-points) on 16 vCPUs.", "PBE+D3 single point with band energies, 2 runs (20 atoms, 24 k-points): 11 s (bands at 10 k-points) and 18 s (bands at 30 k-points) on 4 vCPUs (AMD EPYC).", "s-dftd3, D3 dispersion energies at several volumes (20 atoms): 2 s on 4 vCPUs (AMD EPYC).", "Together these used 25 vCPU-minutes."]}}